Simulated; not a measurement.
{"material": "amorphous SiO₂/largely crystalline HfO₂ with an oxide layer of 75% Pm and 25% W", "family": "dipole layers between amorphous silica and largely crystalline hafnia", "design": {"dopant": "W", "codopant": "Pm", "share": 75}, "added_cations_1e14_per_cm2": {"Pm": 5.44, "W": 1.81}, "method": "Learned potentials made this structure. NEP89 quenched the two films, and PET-MAD relaxed them, and then, with every mass set to 25 u, melted the middle of the stack at 5000 K, held it at 3200 K for 4.5 ps, cooled it to 1400 K in 9 ps and then to 100 K, and relaxed it. r²SCAN in our DFT code at 500 eV (PAW, Γ point, dipole correction) then relaxed it for up to 12 steps, towards 0.12 eV/Å. Atoms tagged 0 stayed where the potentials put them, and those tagged 2 moved as one body. The undoped stacks' and crystalline oxides' values were calculated beforehand in our DFT code, with the same PAW files. A threshold shift is the vacuum step of a blank, which is the same stack with a layer of HfO₂, less this stack's. The learned potential is poor for open 4f shells, so it melted La in place of Pm, and only the DFT relaxation tells the two apart. There Pm is trivalent, with its 4f electrons held in the core, so their levels are left out of the gap.", "check_against_measurements": "This method missed its check: for six elements, differences between mean shifts were 0.32 V off, where 0.25 was allowed and predicting no change gives 0.44. That supports a large change's direction, and not its size. The other quantities are unchecked. No measured shift was compared for Pm. No measured shift was compared for W.", "limits": "There is no silicon channel, gate metal or fixed charge, and the layer was put at the interface by hand. The potentials have no explicit long-range electrostatics. PET-MAD's energies favour large dipoles more than r²SCAN's do, so it probably exaggerates differences between layers. The slab's free faces can set its gap. The melt's height is fixed by an assumed volume for each oxide, which the added thickness mostly repeats.", "note": "This is one small glass. Its step scatters from glass to glass by 0.6 to 1.2 V, depending on the layer, so only the mean of many is a prediction. A state's shares are as our DFT code divides it among the atoms, and another division would give other shares.", "caution": "Some of these results are doubtful; see the notes after them.", "zero_of_the_shifts": "The blank only adds HfO₂ to HfO₂, which should shift nothing, yet its vacuum step lies 0.26 ± 0.05 V from that of the stack with no layer, for an unknown cause. So the zero of these shifts is unsure by about that much, and those from the blank were mostly more negative than the measured ones.", "threshold_shift_of_all_cells_V": {"mean": -0.418, "standard_error": 0.075, "cells": 128, "mean_from_the_stack_with_no_layer": -0.153}, "r2SCAN": {"vacuum_step_hafnia_less_silica_eV": -1.181, "slab_gap_eV": 3.397, "highest_filled_state_shares": {"O": 0.96, "Si": 0.01, "Hf": 0.03, "Pm": 0.01, "W": 0.0}, "lowest_empty_state_shares": {"O": 0.39, "Si": 0.0, "Hf": 0.06, "Pm": 0.01, "W": 0.55}, "threshold_shift_V": -0.66, "largest_force_left_eV_per_angstrom": 0.064, "dopants": {"Pm": {"effective_coordination_number": 5.54, "oxygen_bond_angstrom": 2.385, "share_of_its_oxygens_on_Si": 0.63, "share_of_its_oxygens_on_Hf": 0.33}, "W": {"effective_coordination_number": 4.35, "oxygen_bond_angstrom": 1.827, "share_of_its_oxygens_on_Si": 0.11, "share_of_its_oxygens_on_Hf": 0.56}}, "Si_O_Si_bridges": 40, "oxygens_on_one_Si": 16, "O_O_bonds": 0}, "structure_from_the_learned_potentials": {"cell_angstrom": [10.5, 10.5, 30.0], "elements": "O Si O Si O O Si Si O Si O Si O O O O Si O O O O Si Si O O O Si O O O O O Si O O O O Si O O O O Si O O Si Si Si O O O Si O O Si O O O O O O Si Si O O O O O Si Si Si Si O Hf O O Hf O O O Hf Hf O O O Hf O Hf O Hf O O Hf O O O O Hf O O O O O Hf Hf O O Hf Hf O O Hf Hf O Hf O O Hf O O O O O O O O Hf O Hf O Hf O O O O O O Hf O O O Hf Hf Hf O O O O O Pm W Pm Pm O Pm Pm O O O O O Pm O W O O O", "tags": "00111000011111000101011110011001010101110110101111110011011000000000001111222222211212111121222212111111212122222222212111122221112212121111211111111111111111111111111", "positions_angstrom": [[10.264, 2.8, 5.541], [2.263, 7.018, 7.086], [4.217, 5.507, 12.822], [6.159, 5.188, 16.439], [3.706, 7.24, 10.985], [3.798, 2.827, 8.331], [10.419, 5.594, 7.581], [8.931, 3.667, 6.05], [3.517, 6.931, 6.083], [7.229, 6.124, 11.358], [5.722, 1.946, 9.838], [4.201, 2.524, 9.927], [5.593, 9.56, 15.684], [4.332, 8.147, 13.481], [2.628, 7.058, 8.666], [5.298, 7.05, 7.907], [6.586, 6.3, 8.499], [5.073, 6.164, 17.239], [7.691, 7.498, 8.564], [8.724, 6.594, 10.73], [1.378, 5.684, 6.903], [3.592, 1.363, 12.658], [4.524, 7.035, 12.354], [9.328, 2.684, 10.182], [0.071, 0.504, 10.742], [4.754, 1.205, 6.389], [3.985, 2.627, 6.726], [7.999, 0.635, 9.59], [2.265, 0.964, 13.52], [5.816, 10.239, 8.36], [1.142, 0.468, 6.172], [7.79, 5.21, 12.552], [9.658, 3.0, 8.611], [4.676, 0.401, 13.356], [2.437, 2.69, 6.178], [4.016, 2.89, 13.143], [10.167, 6.987, 8.358], [8.918, 1.37, 13.73], [3.932, 3.931, 10.711], [6.096, 10.021, 10.99], [7.506, 3.908, 5.264], [1.614, 8.684, 10.701], [6.363, 0.428, 9.721], [3.308, 9.922, 7.482], [9.609, 0.007, 14.391], [5.055, 7.336, 6.319], [0.507, 9.618, 10.031], [9.054, 7.501, 9.409], [6.507, 5.608, 9.978], [8.455, 0.958, 12.172], [9.549, 8.896, 9.97], [3.48, 4.18, 12.28], [1.452, 8.335, 6.578], [1.031, 9.946, 8.578], [2.263, 7.22, 10.265], [3.46, 1.447, 10.99], [5.306, 8.948, 6.096], [1.232, 6.114, 10.783], [7.475, 1.427, 14.425], [5.923, 6.235, 5.454], [10.247, 4.506, 8.764], [1.723, 9.815, 7.156], [6.281, 4.722, 6.025], [6.855, 5.044, 7.514], [4.933, 3.802, 6.097], [8.547, 2.899, 7.433], [9.44, 5.187, 6.36], [0.447, 2.175, 8.026], [0.943, 2.064, 6.457], [4.836, 10.209, 7.054], [9.805, 10.318, 16.019], [9.07, 1.115, 10.694], [7.512, 1.761, 20.572], [7.922, 5.377, 19.275], [0.673, 6.384, 24.673], [0.668, 8.826, 24.734], [9.423, 2.438, 24.312], [2.419, 6.434, 22.714], [4.169, 6.383, 24.671], [2.42, 1.186, 22.73], [2.419, 7.68, 24.303], [5.742, 2.729, 20.433], [9.908, 1.413, 19.777], [9.42, 9.158, 22.921], [8.366, 10.041, 16.771], [5.922, 2.438, 24.312], [4.29, 9.909, 21.119], [5.858, 8.698, 20.592], [9.552, 9.365, 19.019], [0.237, 7.878, 17.975], [5.917, 6.438, 22.713], [1.771, 2.398, 18.943], [0.672, 5.021, 23.196], [2.42, 3.904, 22.915], [7.671, 8.826, 24.736], [0.671, 3.583, 24.73], [7.796, 9.417, 21.076], [9.42, 7.682, 24.304], [8.769, 7.388, 15.849], [1.024, 7.67, 19.863], [7.518, 5.41, 17.329], [0.063, 1.23, 16.43], [4.04, 4.833, 20.997], [9.266, 2.938, 20.968], [4.17, 10.273, 23.212], [0.664, 9.748, 21.215], [9.423, 6.434, 22.717], [2.475, 8.94, 20.566], [7.672, 10.274, 23.214], [5.922, 3.909, 22.917], [7.672, 1.141, 24.689], [2.421, 2.436, 24.312], [0.67, 10.273, 23.213], [9.424, 3.904, 22.913], [7.674, 5.02, 23.194], [0.674, 1.139, 24.689], [4.168, 8.824, 24.732], [9.668, 8.417, 20.797], [4.172, 1.138, 24.688], [3.59, 1.1, 16.61], [9.365, 3.922, 19.148], [0.384, 9.159, 16.406], [5.975, 4.325, 19.27], [5.922, 9.162, 22.925], [7.674, 3.583, 24.727], [5.921, 1.19, 22.73], [5.92, 7.68, 24.303], [9.128, 6.942, 19.456], [3.382, 1.207, 18.577], [1.889, 4.094, 12.609], [4.17, 5.02, 23.195], [2.419, 9.159, 22.921], [6.418, 6.919, 19.658], [9.421, 1.185, 22.731], [7.796, 4.431, 21.132], [7.669, 6.386, 24.667], [0.033, 6.018, 17.264], [2.409, 3.684, 20.453], [0.591, 4.014, 21.167], [4.022, 7.607, 20.11], [4.17, 3.581, 24.728], [8.138, 0.361, 19.106], [10.252, 2.431, 18.042], [4.631, 5.886, 19.272], [2.762, 4.903, 18.687], [6.648, 6.033, 15.058], [2.166, 7.238, 17.388], [9.905, 5.541, 14.124], [5.681, 3.724, 16.144], [3.393, 9.684, 15.071], [8.397, 6.467, 14.372], [10.291, 4.742, 11.825], [6.203, 1.548, 16.345], [9.936, 2.613, 13.616], [1.503, 2.841, 14.732], [6.808, 8.2, 17.012], [2.58, 9.969, 18.926], [8.325, 7.829, 13.274], [8.248, 1.852, 17.799], [6.415, 9.622, 18.904], [3.772, 2.227, 20.548], [6.553, 9.632, 13.106], [0.888, 3.736, 16.933], [1.783, 5.433, 17.106], [5.408, 1.649, 18.767], [6.14, 7.19, 11.952], [2.462, 5.155, 15.521]]}, "structure_after_r2SCAN": {"cell_angstrom": [10.5, 10.5, 30.0], "elements": "O Si O Si O O Si Si O Si O Si O O O O Si O O O O Si Si O O O Si O O O O O Si O O O O Si O O O O Si O O Si Si Si O O O Si O O Si O O O O O O Si Si O O O O O Si Si Si Si O Hf O O Hf O O O Hf Hf O O O Hf O Hf O Hf O O Hf O O O O Hf O O O O O Hf Hf O O Hf Hf O O Hf Hf O Hf O O Hf O O O O O O O O Hf O Hf O Hf O O O O O O Hf O O O Hf Hf Hf O O O O O Pm W Pm Pm O Pm Pm O O O O O Pm O W O O O", "tags": "00111000011111000101011110011001010101110110101111110011011000000000001111222222211212111121222212111111212122222222212111122221112212121111211111111111111111111111111", "positions_angstrom": [[10.264, 2.8, 5.541], [2.263, 7.018, 7.086], [4.288, 5.542, 12.733], [6.402, 5.183, 16.015], [3.788, 7.273, 10.919], [3.798, 2.827, 8.331], [10.419, 5.594, 7.581], [8.931, 3.667, 6.05], [3.517, 6.931, 6.083], [7.303, 6.103, 11.328], [5.835, 1.984, 9.758], [4.311, 2.541, 9.88], [5.882, 9.547, 15.407], [4.428, 8.217, 13.372], [2.628, 7.058, 8.666], [5.298, 7.05, 7.907], [6.586, 6.3, 8.499], [5.358, 6.155, 16.855], [7.691, 7.498, 8.564], [8.786, 6.547, 10.674], [1.378, 5.684, 6.903], [3.757, 1.359, 12.576], [4.62, 7.073, 12.28], [9.345, 2.694, 10.177], [0.124, 0.528, 10.698], [4.754, 1.205, 6.389], [3.985, 2.627, 6.726], [8.075, 0.634, 9.432], [2.454, 0.836, 13.415], [5.816, 10.239, 8.36], [1.142, 0.468, 6.172], [7.936, 5.216, 12.509], [9.658, 3.0, 8.611], [4.912, 0.515, 13.299], [2.437, 2.69, 6.178], [3.98, 2.92, 13.099], [10.167, 6.987, 8.358], [9.062, 1.353, 13.489], [4.064, 3.948, 10.659], [6.198, 10.043, 10.934], [7.506, 3.908, 5.264], [1.681, 8.715, 10.709], [6.438, 0.446, 9.667], [3.308, 9.922, 7.482], [9.812, -0.027, 14.004], [5.055, 7.336, 6.319], [0.548, 9.612, 10.042], [9.066, 7.514, 9.394], [6.534, 5.595, 9.975], [8.441, 0.91, 12.01], [9.587, 8.887, 9.995], [3.535, 4.223, 12.188], [1.452, 8.335, 6.578], [1.031, 9.946, 8.578], [2.313, 7.246, 10.262], [3.602, 1.448, 10.929], [5.306, 8.948, 6.096], [1.273, 6.152, 10.752], [7.672, 1.385, 14.262], [5.923, 6.235, 5.454], [10.247, 4.506, 8.764], [1.723, 9.815, 7.156], [6.281, 4.722, 6.025], [6.855, 5.044, 7.514], [4.933, 3.802, 6.097], [8.547, 2.899, 7.433], [9.44, 5.187, 6.36], [0.447, 2.175, 8.026], [0.943, 2.064, 6.457], [4.836, 10.209, 7.054], [10.106, 10.241, 15.599], [9.111, 1.092, 10.576], [7.88, 1.7, 20.11], [8.274, 5.28, 18.771], [1.038, 6.237, 24.176], [1.032, 8.679, 24.238], [9.787, 2.291, 23.815], [2.783, 6.286, 22.218], [4.533, 6.236, 24.175], [2.784, 1.039, 22.234], [2.783, 7.532, 23.807], [6.123, 2.686, 20.025], [10.256, 1.313, 19.29], [9.784, 9.011, 22.424], [8.705, 9.94, 16.409], [6.286, 2.291, 23.815], [4.63, 9.834, 20.61], [6.213, 8.61, 20.135], [9.896, 9.293, 18.533], [0.46, 7.747, 17.4], [6.281, 6.29, 22.217], [2.134, 2.274, 18.556], [1.036, 4.874, 22.699], [2.784, 3.757, 22.418], [8.035, 8.679, 24.24], [1.035, 3.436, 24.234], [8.149, 9.328, 20.606], [9.784, 7.535, 23.808], [9.102, 7.35, 15.721], [1.343, 7.597, 19.282], [7.81, 5.278, 16.852], [0.392, 1.146, 15.982], [4.435, 4.708, 20.548], [9.615, 2.842, 20.47], [4.534, 10.126, 22.716], [1.037, 9.629, 20.718], [9.787, 6.287, 22.221], [2.814, 8.799, 20.043], [8.036, 10.127, 22.718], [6.286, 3.762, 22.42], [8.036, 0.994, 24.192], [2.785, 2.289, 23.816], [1.034, 10.126, 22.716], [9.788, 3.757, 22.416], [8.038, 4.873, 22.697], [1.038, 0.992, 24.192], [4.533, 8.677, 24.236], [10.025, 8.332, 20.264], [4.536, 0.991, 24.191], [3.969, 1.096, 16.31], [9.718, 3.841, 18.674], [0.737, 9.103, 15.892], [6.337, 4.242, 18.804], [6.286, 9.015, 22.428], [8.038, 3.436, 24.23], [6.285, 1.043, 22.234], [6.284, 7.533, 23.807], [9.456, 6.86, 18.934], [3.774, 1.092, 18.271], [1.927, 4.092, 12.397], [4.534, 4.873, 22.699], [2.784, 9.012, 22.425], [6.776, 6.852, 19.168], [9.785, 1.038, 22.235], [8.143, 4.344, 20.644], [8.033, 6.239, 24.17], [0.389, 5.821, 16.825], [2.765, 3.597, 19.988], [0.949, 3.945, 20.677], [4.377, 7.487, 19.725], [4.534, 3.434, 24.232], [8.471, 0.296, 18.589], [10.609, 2.351, 17.585], [4.996, 5.792, 18.862], [3.13, 4.834, 18.249], [6.873, 6.211, 14.766], [2.44, 7.168, 16.82], [10.173, 5.654, 13.8], [5.905, 3.741, 15.664], [3.601, 9.754, 14.89], [8.67, 6.542, 14.165], [10.362, 4.722, 11.667], [6.368, 1.595, 16.037], [10.057, 2.613, 13.322], [1.642, 2.788, 14.365], [7.056, 8.173, 16.659], [2.986, 9.812, 18.402], [8.532, 7.955, 13.151], [8.569, 1.813, 17.325], [6.733, 9.546, 18.463], [4.16, 2.161, 20.141], [6.681, 9.66, 13.024], [1.298, 3.595, 16.51], [2.16, 5.349, 16.646], [5.804, 1.574, 18.374], [6.255, 7.206, 11.93], [2.776, 5.009, 15.052]]}, "notes_on_the_results": {"known_limit": "Where our DFT code holds a lanthanide's 4f shell in the core, it uses pslibrary's PAW files with an added f projector. That projector was set by agreement with VASP, so a repeat in VASP isn't wholly independent. "}, "run_times": ["melt and quench of 2 cells with the learned potential PET-MAD, 64 runs (167 atoms): 3,200 to 5,192 s each on 4 vCPUs (AMD EPYC, Intel Xeon).", "r²SCAN relaxation in our DFT code, 128 runs (167 atoms): 168 to 844 s each on 16 vCPUs (AMD EPYC, Intel Xeon).", "HSE06 single point in our DFT code, 4 runs (167 atoms): 476 to 1,114 s each on 16 vCPUs (AMD EPYC, Intel Xeon)."]}